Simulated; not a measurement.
{"title": "Selective deposition: binding and first reactions of MoCl₅ [molybdenum pentachloride] on a disordered RuO₂ layer on Ru(0001), with 3.8 OH per nm² (a model of ruthenium's native oxide)", "notation": "A star marks what is bound to the surface.", "series": [{"series": "Selective deposition: MoCl₅ [molybdenum pentachloride] on each surface", "what_changes": "the surface"}, {"series": "Selective deposition: each precursor on a disordered RuO₂ layer on Ru(0001), with 3.8 OH per nm² (a model of ruthenium's native oxide)", "what_changes": "the precursor"}], "method": {"slab": "The slab has 3 atomic layers of the metal, of which the lowest is held at the bulk's places, under 16 formula units of RuO₂ that a learned potential cooled from 1400 K. r²SCAN+rVV10 chose the places of three split water molecules, and then relaxed shaken forms and the potential's annealed ones, until 60 further shakes gained under 0.02 eV. For this record DFT relaxed all but the 25 held atoms of the slab's 132 (Ru₉₁H₆O₃₅), in a periodic cell of 13.49 by 13.49 Å at 120° (1.57 nm²) that is 27.5 Å high.", "dft": "Plane-wave PAW DFT, with a cutoff of 540 eV (around which the plane waves fade out), the single k-point (0.25, 0.25), Gaussian smearing of 0.2 eV and a dipole correction. Each gas is one molecule in a box, at the same cutoff. Structures were converged on r²SCAN+rVV10's own forces, to 0.03 eV/Å unless a doubt says otherwise, by our optimiser, in which a learned potential only chooses the next point. Each energy is then a single point with a search for lower electronic states, magnetic ones included. The values in optB88-vdW, rev-vdW-DF2 and RPBE are such single points on r²SCAN+rVV10's structures, and not those methods' own minima or saddles. RPBE has no dispersion term, so can put a state that dispersion binds, as it does a large adsorbed molecule, far too high.", "search_for_poses": "Poses of the whole molecule were proposed by the learned potential PET-MAD-S 1.6.0, the learned potential PET-OMat-S 1.0.0 and another learned potential, from 288 starts and by brief heating. DFT relaxed 6 of the lowest. The bound state is the lowest that stayed whole, of those and of the reactions' own starts, and a lower one may exist.", "search_for_reactions": "The sorts of reaction were chosen by rule, from the molecule's groups and the face's sites. Each was searched with the potential PET-MAD (PET-MAD-S 1.6, learned from r²SCAN without spin), with D3(BJ) added, from many docked starts at a few sites of each kind and from the lowest poses, by climbing from half-made bonds and by driving them. DFT followed the likeliest paths of the likeliest sorts, going by their tops and by how firmly their products are held. A product is its own path's, and a lower one may lie at another site. A saddle has a negative curvature in DFT, and was followed down on both sides. No barrier was searched for between the gas, the bound state and a path's own start. A lower path, or another reaction altogether, may exist.", "warnings": "The optimiser's points go through the program's interface for dynamics, which can warn of a trajectory's energy whenever the search jumps to an unrelated structure. A real change of electronic state at a given structure shows against its single point, and is then listed as a doubt.", "states": "All of these are r²SCAN+rVV10's, unless a key names another method. An atom's number is its place in the cell, and a bonded neighbour is any atom within about 1.3 times the sum of the covalent radii, which at a saddle can be a mere contact. Energies count from the surface before the step, with any arriving gas far away. An imaginary wavenumber is from DFT's curvature along a direction that the optimiser's model gave, so its size is a lower limit. Atoms' moments are Hirshfeld's. Where a molecule has no bound empty level, its LUMO is a state of its box. A d band's centre is taken from 10 eV below the Fermi level to 5 eV above. The dipole is the whole cell's, and is positive where its positive end is on top. Lists of vibrations hold the other atoms still, and so can give a smaller imaginary one. Positions are those of the molecule and the atoms that hold it, with the vacuum along +z."}, "known_errors": ["This method's transition states missed our check against measurements: r²SCAN+rVV10 put 18 of 19, mostly of small molecules on silicon and metals, lower against the gas than experiments do, and was off by 0.38 eV on average (76% of their mean size, or 3.7 decades in a rate at 250 °C), and rev-vdW-DF2 by 0.30 eV (59%). A second check judged r²SCAN+rVV10's mean errors by pass marks that we fixed beforehand. Its measurements are mostly of small molecules, and its desorptions mostly of weakly bound ones, near 200 K. The 55 free-energy barriers to desorption from metals were 22% off, mostly too high, which passes, but is no better than guessing one value for all (rev-vdW-DF2 was 30% off, mostly too low, and misses). Without Au and Ag r²SCAN+rVV10's error is 32%, which would miss. The 31 on bare oxides and graphite were 18% off, which passes (rev-vdW-DF2 was 29% off, and misses). The 20 prefactors of desorption were 1.5 decades off, mostly too high, which only just passes, but is no better than guessing one value for all. The 16 free-energy barriers to a first reaction on metals were 26% off, mostly too low, which misses (rev-vdW-DF2 was 26% off, mostly too low, and misses). The 14 free-energy barriers to a layer's decomposition on metals were 51% off, mostly too high, which misses, and is no better than guessing one value for all (rev-vdW-DF2 was 50% off, and misses). The worst was four times too high, in a perfect layer that left its fragments no free site, and 3 more layers gave no value. The 10 chances that a precursor reacts at a collision were 4.2 decades off, too high in 8, which misses, and is no better than guessing one value for all (rev-vdW-DF2 was 4.0 decades off, too high in 8, and misses). About half of those references are our estimates from the dose that saturates a face, whereas the calculation is for its best site. The 12 chances that H₂ or CH₄ reacts at a collision with a metal were 1.6 decades off, too high in 12, which passes (rev-vdW-DF2 was 1.0 decades off, too high in 10, and passes). The 43 full layers' densities were 27% off, which misses. On metals the outcome was right for 42 of 43 molecules that react on heating, and 18 of 27 that leave whole, which misses. Another 5 of its slowest cases hadn't ended. No rate was checked for a precursor of Mo, Ru or Hf, on a native oxide, or for any precursor on a layer.", "In r²SCAN+rVV10, 39 bound states moved by 0.02 eV on average (1% of the binding), and by 0.2 eV at most. The tops of 34 fastest reactions moved by 0.11 eV (11% of the barrier): four were lower by 0.1 to 0.5 eV, and three were higher, the worst by 0.8 and 1.2 eV. Once a slower reaction's top fell by 0.5 eV, which made it the fastest. Both searches share their potentials and their rules for sites, so they can miss the same path.", "Outside the rates, energies are electronic ones, extrapolated to no smearing, with no zero-point, thermal or entropy terms and no spin–orbit coupling. They hold for this slab and coverage, and the slab's size wasn't varied for this case.", "The face is one ideal slab, without steps, defects or impurities other than any that its description names, and it carries one such molecule in each cell.", "These are calculated steps on ideal slabs, and no forecast of whether or where a film grows, even where the methods agree. A rule that we built on such steps called 22 of 50 published cases of selective deposition rightly (44%), where always saying “no selectivity” gets 25."], "doubts": ["Some of these results are doubtful; see the notes after them."], "binding": {"value": {"quantity": "adsorption energy, which is negative where it binds. With its sign turned it's the barrier to desorption, if none lies in the way of adsorption", "eV": {"r²SCAN+rVV10": -2.69, "optB88-vdW": -2.38, "rev-vdW-DF2": -2.16, "RPBE": -0.68}, "agreement": "The slab's 3 methods with dispersion agree on the sign, and span 0.53 eV, or 20% of r²SCAN+rVV10's value. RPBE, without dispersion, has the same sign as r²SCAN+rVV10."}, "relaxed_poses_above_the_lowest_in_r²SCAN+rVV10_eV": "0.00, 0.06, 0.34, 0.40, 1.15, 1.63. These are the relaxations' own energies, before any search for a lower magnetic state.", "held_by": "1 bond between its Mo and the face's O, 2 bonds between its Cl and the face's Ru and 1 hydrogen bond between its Cl and the face's H", "shortest_distances_Å": {"its Mo to the face's O": 1.87, "its Cl to the face's Ru": 2.32, "its Cl to the face's H": 2.2}, "its_most_stretched_bond": "Mo–Cl, by 16%", "states": {"the surface alone": {"bonded_neighbours_Å": {"Ru91": "O108 1.83, O111 1.87, O113 1.96, O117 1.97, O81 2.02", "O111": "Ru118 1.87, Ru91 1.87"}, "bader_charges_e": {"Ru91": 1.76, "O111": -0.8}, "moments_muB": {"cell": -3.83, "Ru91": -0.2, "O111": 0.0}, "work_function_eV": 5.54, "d_band_centres_from_the_fermi_level_eV": {"Ru91": -1.73}, "cell's_moment_by_method_muB": {"r²SCAN+rVV10": 3.8, "rev-vdW-DF2": 0.0, "optB88-vdW": 0.0, "RPBE": 0.4}, "dipole_e_Å": -0.24}, "the free molecule": {"bonded_neighbours_Å": {"Mo133": "Cl138 2.22, Cl137 2.24, Cl134 2.24, Cl136 2.31, Cl135 2.31", "Cl136": "Mo133 2.31"}, "bader_charges_e": {"Mo133": 2.08, "Cl136": -0.46}, "moments_muB": {"molecule": 1.0, "Mo133": 0.79}, "homo_lumo_gap_eV": {"r²SCAN+rVV10": 0.49}}, "the bound molecule": {"bonded_neighbours_Å": {"Ru91": "O108 1.93, O113 1.93, O81 2.02, O111 2.09, O117 2.18, Cl136 2.32", "O111": "Mo133 1.87, Ru118 2.07, Ru91 2.09", "Mo133": "O111 1.87, Cl138 2.26, Cl137 2.27, Cl135 2.30, Cl134 2.59, Cl136 2.59", "Cl136": "Ru91 2.32, Mo133 2.59"}, "bader_charges_e": {"Ru91": 1.63, "O111": -1.0, "Mo133": 2.13, "Cl136": -0.44, "sum over the atoms from the gas": -0.17}, "moments_muB": {"cell": -4.38, "Ru91": -0.99, "O111": -0.09, "Mo133": 1.07, "Cl136": 0.0}, "work_function_eV": 6.05, "dipole_e_Å": -0.68}}, "vibrations": {"method": "r²SCAN+rVV10, harmonic, with imaginary wavenumbers written as negative", "moving_atoms": "HCl5MoO", "zero_point_energy_less_the_reactants_eV": 0.01, "wavenumbers_per_cm": [3411, 949, 576, 502, 418, 387, 380, 362, 339, 288, 274, 226, 204, 185, 151, 142, 140, 121, 110, 103, 92, 60, 48, 33]}, "positions_Å": "O81 7.71 1.44 14.27; Ru91 9.34 2.61 14.03; O108 7.96 3.91 13.69; O111 10.49 1.04 14.80; O113 10.98 3.58 13.69; O117 8.96 2.12 11.94; Ru118 12.19 2.01 14.08; Mo133 10.37 0.75 16.64; Cl134 12.41 2.33 16.42; Cl135 11.65 -1.16 16.69; Cl136 9.19 3.03 16.31; Cl137 8.43 -0.42 16.75; Cl138 10.49 1.38 18.81"}, "notes_on_the_binding": ["In optB88-vdW the atoms' moments differ much from r²SCAN+rVV10's in the surface alone and the bound molecule.", "In rev-vdW-DF2 the atoms' moments differ much from r²SCAN+rVV10's in the surface alone and the bound molecule.", "In RPBE the atoms' moments differ much from r²SCAN+rVV10's in the surface alone and the bound molecule."], "reactions": [{"sort": "scission of its Mo–Cl bond", "equation": "MoCl₅ → MoCl₄* + Cl*", "reacting_bonds": {"where_the_path's_search_began": "with only the ligand brought to a Ru atom bonded to four O", "bonds_to_break": ["Mo133–Cl137"], "pairs_that_the_search_drew_together": ["Cl137–Ru76"]}, "outcome": "Two saddles were found on the path.", "doubts": ["Some of these results are doubtful; see the notes after them."], "values": [{"quantity": "barrier, from the bound molecule to the highest saddle", "eV": {"r²SCAN+rVV10": 0.44, "optB88-vdW": 0.38, "rev-vdW-DF2": 0.41, "RPBE": 0.38}, "agreement": "The slab's 3 methods with dispersion span 0.06 eV, or 14% of r²SCAN+rVV10's value."}, {"quantity": "energy of the highest saddle, from the reactants apart", "eV": {"r²SCAN+rVV10": -2.25, "optB88-vdW": -1.99, "rev-vdW-DF2": -1.75, "RPBE": -0.3}, "agreement": "The slab's 3 methods with dispersion agree on the sign, and span 0.50 eV, or 22% of r²SCAN+rVV10's value. RPBE, without dispersion, has the same sign as r²SCAN+rVV10."}, {"quantity": "reaction energy with all the products on the surface, from the reactants apart", "eV": {"r²SCAN+rVV10": -2.77, "optB88-vdW": -2.41, "rev-vdW-DF2": -2.17, "RPBE": -0.15}, "agreement": "The slab's 3 methods with dispersion agree on the sign, and span 0.60 eV, or 22% of r²SCAN+rVV10's value. RPBE, without dispersion, has the same sign as r²SCAN+rVV10."}], "notes": ["Where two minima follow each other on the path, the saddle between them wasn't located. They can differ in conformation or in bonding.", "In the potential, 2 of the 17 paths that were found reached the product with no saddle.", "In optB88-vdW the atoms' moments differ much from r²SCAN+rVV10's in the surface before the step, the path's start, saddle 1, saddle 2 and the path's end.", "In rev-vdW-DF2 the atoms' moments differ much from r²SCAN+rVV10's in the surface before the step, the path's start, saddle 1, saddle 2 and the path's end.", "In RPBE the atoms' moments differ much from r²SCAN+rVV10's in the surface before the step, the path's start, saddle 1, saddle 2 and the path's end."], "states": [{"state": "the path's start", "is": "a minimum", "energy_eV": -2.65, "lengths_Å": {"Mo133–Cl137": 2.58, "Cl137–Ru76": 6.58}, "bonded_neighbours_Å": {"Ru76": "O122 1.88, O101 1.96, O104 2.00, O95 2.12, Ru65 2.63", "Mo133": "O111 1.85, Cl138 2.26, Cl136 2.26, Cl135 2.30, Cl137 2.58, Cl134 2.59", "Cl137": "Ru91 2.33, Mo133 2.58"}, "bader_charges_e": {"Ru76": 1.19, "Mo133": 2.14, "Cl137": -0.43, "sum over the atoms from the gas": -0.16}, "moments_muB": {"cell": -4.49, "Ru76": -0.72, "Mo133": 0.99, "Cl137": -0.01}, "work_function_eV": 6.05, "dipole_e_Å": -0.69, "other_bonds_since_the_reactants": "Ru91–Cl137, O108–Ru121, O111–Mo133 and Ru118–Cl134 formed, and O87–Ru121 parted"}, {"state": "saddle 1", "is": "a saddle", "energy_eV": -2.49, "lengths_Å": {"Mo133–Cl137": 2.57, "Cl137–Ru76": 6.42}, "imaginary_wavenumber_per_cm": 1102, "bonded_neighbours_Å": {"Ru76": "O122 1.94, O101 1.96, O104 1.98, O95 2.11, Ru65 2.61", "Mo133": "O111 1.87, Cl136 2.26, Cl138 2.26, Cl135 2.31, Cl137 2.57, Cl134 2.60", "Cl137": "Ru91 2.33, Mo133 2.57"}, "bader_charges_e": {"Ru76": 1.16, "Mo133": 2.13, "Cl137": -0.44, "sum over the atoms from the gas": -0.16}, "moments_muB": {"cell": -4.33, "Ru76": -0.56, "Mo133": 1.07, "Cl137": 0.0}, "work_function_eV": 6.03, "dipole_e_Å": -0.67, "other_bonds_since_the_reactants": "Ru91–Cl137, O108–Ru121, O111–Mo133, Ru118–Cl134 and O122–H129 formed, and O81–H129 and O87–Ru121 parted"}, {"state": "intermediate 1", "is": "a minimum", "energy_eV": -2.57, "lengths_Å": {"Mo133–Cl137": 2.57, "Cl137–Ru76": 6.53}, "other_bonds_since_the_reactants": "Ru91–Cl137, O108–Ru121, O111–Mo133, Ru118–Cl134 and O122–H129 formed, and O81–H129 and O87–Ru121 parted"}, {"state": "intermediate 2", "is": "a minimum", "energy_eV": -2.49, "lengths_Å": {"Mo133–Cl137": 2.61, "Cl137–Ru76": 6.55}, "other_bonds_since_the_reactants": "Ru91–Cl137, O108–Ru121, O111–Mo133, Ru118–Cl134 and O122–H129 formed, and O81–H129 and O87–Ru121 parted"}, {"state": "saddle 2", "is": "a saddle", "energy_eV": -2.25, "lengths_Å": {"Mo133–Cl137": 3.28, "Cl137–Ru76": 6.63}, "imaginary_wavenumber_per_cm": 50, "bonded_neighbours_Å": {"Ru76": "O101 1.96, O104 1.97, O122 1.98, O95 2.12, Ru65 2.62", "Mo133": "O111 1.85, Cl138 2.24, Cl135 2.25, Cl136 2.28, Cl134 2.56", "Cl137": "Ru91 2.25"}, "bader_charges_e": {"Ru76": 1.12, "Mo133": 2.11, "Cl137": -0.41, "sum over the atoms from the gas": -0.1}, "moments_muB": {"cell": -3.13, "Ru76": -0.28, "Mo133": 1.07, "Cl137": -0.06}, "work_function_eV": 5.94, "dipole_e_Å": -0.59, "other_bonds_since_the_reactants": "Ru91–Cl137, O108–Ru121, O111–Mo133, Ru118–Cl134 and O122–H129 formed, and O81–H129 and O87–Ru121 parted"}, {"state": "the path's end", "is": "a minimum", "energy_eV": -2.77, "lengths_Å": {"Mo133–Cl137": 3.94, "Cl137–Ru76": 6.61}, "bonded_neighbours_Å": {"Ru76": "O101 1.96, O104 1.99, O122 2.00, O95 2.14, Cl136 2.61, Ru65 2.69", "Mo133": "O111 1.85, O130 2.29, Cl138 2.23, Cl135 2.30, Cl136 2.35, Cl134 2.56", "Cl137": "Ru91 2.25"}, "bader_charges_e": {"Ru76": 1.19, "Mo133": 2.14, "Cl137": -0.38, "sum over the atoms from the gas": -0.11}, "moments_muB": {"cell": -3.84, "Ru76": -0.57, "Mo133": 1.16, "Cl137": -0.1}, "work_function_eV": 6.01, "dipole_e_Å": -0.65, "other_bonds_since_the_reactants": "Ru76–Cl136, Ru91–Cl137, O108–Ru121, O111–Mo133, Ru118–Cl134, O122–H129 and O130–Mo133 formed, and O81–H129 and O87–Ru121 parted"}], "vibrations_at_its_top": {"method": "r²SCAN+rVV10, harmonic, with imaginary wavenumbers written as negative", "moving_atoms": "HCl5MoO3", "zero_point_energy_less_the_reactants_eV": 0.01, "wavenumbers_per_cm": [2761, 1181, 997, 601, 565, 534, 518, 481, 438, 414, 397, 380, 367, 329, 283, 269, 261, 211, 181, 158, 138, 135, 127, 116, 100, 95, 61, 51, 38, -43]}, "positions_Å": {"saddle 2": "Ru65 1.26 10.03 10.14; Ru76 1.64 9.33 12.63; Ru91 2.60 14.26 14.13; O95 2.59 10.77 11.40; O101 1.24 7.81 13.79; O104 2.94 7.97 12.07; O111 3.78 12.67 14.75; Ru118 5.45 13.69 14.09; O122 0.65 10.54 13.86; Mo133 4.03 11.98 16.45; Cl134 5.64 13.98 16.46; Cl135 5.70 10.55 16.92; Cl136 2.52 10.29 16.16; Cl137 2.37 14.80 16.30; Cl138 3.34 12.52 18.51", "the path's end": "Ru65 1.25 10.02 10.19; Ru76 1.71 9.36 12.76; Ru91 2.56 14.29 14.07; O95 2.60 10.77 11.41; O101 1.24 7.80 13.83; O104 2.93 7.96 12.07; O111 3.72 12.67 14.47; Ru118 5.41 13.73 14.03; O122 0.62 10.58 13.93; O130 6.14 11.76 14.41; Mo133 4.33 11.52 15.79; Cl134 5.46 13.72 16.44; Cl135 5.91 10.33 16.96; Cl136 3.45 9.65 14.68; Cl137 2.43 14.95 16.22; Cl138 2.68 11.59 17.30"}, "notes_on_the_results": {"doubts": ["By the path's start, O87–Ru121 parted too. The energies include that.", "By intermediate 1, O81–H129 parted too. The energies include that.", "Another proposed path, which might be lower, came to nothing in DFT. The path has a hump, beyond which no minimum was found.", "The single point of the path's start has a force of 0.38 eV/Å, where the run that made its structure had 0.02.", "The program warned of the electronic state or energy of the path's start (lower energy magnetic state)."]}}], "other_sorts_that_were_searched": [{"sort": "exchange of its Cl with the face's O–H", "equation": "O–H* + MoCl₅ → O–MoCl₄* + HCl", "outcome": "The potential ranked it behind those above, so DFT didn't follow it."}], "rates": {"about": "Rates are by transition-state theory, from each named method's energies on r²SCAN+rVV10's structures, with a value for each temperature. The spread is the range of the methods' logarithms. rev-vdW-DF2 and optB88-vdW are close kin, so their agreement shows little. Gases are ideal, with their translation, rigid rotation, symmetry number and spin. Calculated vibrations are r²SCAN+rVV10's harmonic ones, of the whole molecule and of the surface's light atoms that it engages. A small imaginary one counts as real, and any under 50 cm⁻¹ is raised to that. Every site is taken to cover 0.2 nm², to match the calculated one, to ignore its neighbours and to trap each molecule that strikes it while it's empty. Desorption follows from that by detailed balance. “At once” marks a constant over kT/h, about 10¹³ s⁻¹, where this theory fails and no spread is given. A reaction's rate is how fast an unreacted site is converted for good, if that were its only reaction. A product can fall back until its by-product leaves, or until a further step uses it up, which is assumed to take a second. Only the time that a site spends unreacted is counted, so a rate can exceed that step's. The rate includes the wait for a molecule, so it can't exceed the collisions, and methods that all reach that limit may still differ on the barrier. Tunnelling, other conformers and a weakly bound molecule's free gliding are left out, so the spread isn't the whole error. These are single steps on an ideal face, and not rates of growth.", "celsius": [150, 250, 350, 450], "gas_pressure_Pa": 10, "log10_collisions_with_a_site_per_second": [4.2, 4.1, 4.1, 4.1], "the_whole_molecule": {"vibrations": "calculated", "entropy_of_adsorption_J_per_mol_K_at_250_C_and_1_bar": -201, "desorption": {"log10_prefactor_per_second_at_250_C": 18.4, "arrhenius_activation_energy_eV_at_250_C": {"r²SCAN+rVV10": 2.59, "rev-vdW-DF2": 2.06, "optB88-vdW": 2.28}, "log10_rate_constant_per_second": {"r²SCAN+rVV10": [-12.5, -6.6, -2.6, 0.3], "rev-vdW-DF2": [-6.2, -1.5, 1.7, 4.0], "optB88-vdW": [-8.8, -3.6, -0.1, 2.5], "spread": [6.3, 5.1, 4.3, 3.7]}}, "log10_share_of_sites_taken_if_it_did_not_react": {"r²SCAN+rVV10": [0.0, 0.0, 0.0, 0.0], "rev-vdW-DF2": [0.0, 0.0, 0.0, -0.3], "optB88-vdW": [0.0, 0.0, 0.0, 0.0], "spread": [0.0, 0.0, 0.0, 0.3]}}, "reactions": [{"equation": "MoCl₅ → MoCl₄* + Cl*", "note": "By r²SCAN+rVV10 at 150 °C its product mostly falls back, so its rate rests on the assumed further step, and would be higher if that is quicker.", "vibrations": "calculated", "over_its_transition_state_from_the_bound_molecule": {"log10_prefactor_per_second_at_250_C": 12.3, "arrhenius_activation_energy_eV_at_250_C": {"r²SCAN+rVV10": 0.43, "rev-vdW-DF2": 0.4, "optB88-vdW": 0.37}, "log10_rate_constant_per_second": {"r²SCAN+rVV10": [7.2, 8.2, 8.9, 9.3], "rev-vdW-DF2": [7.6, 8.5, 9.1, 9.6], "optB88-vdW": [7.9, 8.7, 9.3, 9.7], "spread": [0.7, 0.5, 0.4, 0.4]}}, "log10_reverse_rate_constant_per_second": {"r²SCAN+rVV10": [6.4, 7.6, 8.4, 8.9], "rev-vdW-DF2": [7.6, 8.6, 9.2, 9.7], "optB88-vdW": [7.6, 8.5, 9.2, 9.6], "spread": [1.2, 1.0, 0.8, 0.8]}, "log10_rate_of_first_reaching_its_product_per_site_per_second": {"r²SCAN+rVV10": [4.2, 4.1, 4.1, 4.1], "rev-vdW-DF2": [4.2, 4.1, 4.1, 4.1], "optB88-vdW": [4.2, 4.1, 4.1, 4.1], "spread": [0.0, 0.0, 0.0, 0.0]}, "log10_rate_per_site_per_second": {"r²SCAN+rVV10": [0.8, 0.6, 0.5, 0.4], "rev-vdW-DF2": [0.0, -0.1, -0.1, -0.4], "optB88-vdW": [0.3, 0.2, 0.1, 0.1], "spread": [0.8, 0.7, 0.6, 0.8]}}]}, "notes_on_the_results": {"doubts": ["This is one patch of 1.6 nm², whose sites differ from each other and from other patches', and it has many forms of much the same energy. Its thickness and oxygen content were set, and not calculated. In r²SCAN+rVV10 some of its Ru have weak moments, which weren't checked against a measurement.", "The face has rearranged under the bound molecule, in that 1 of its Ru–O bonds parted. The binding includes that, and no barrier to it was searched for.", "In r²SCAN+rVV10 the sizes of the face's moments grow by 3 μB in all under the bound molecule, and the binding includes that change."]}, "run_times": ["placing of the adsorbate's starts, by geometry alone: 3 s on 4 vCPUs (Intel Xeon).", "relaxations with a learned potential, and not DFT, 2 runs (138 atoms): 2 to 51 s each on one shared H100.", "anneals by molecular dynamics, and relaxations with a learned potential, and not DFT, 2 runs (138 atoms): 37 to 45 s each on one shared H100.", "search for poses with the learned potential PET-MAD-S 1.6.0 and D3 (138 atoms): 1,054 s on 16 vCPUs (AMD EPYC).", "search for poses with the learned potential PET-OMat-S 1.0.0 and D3 (138 atoms): 767 s on 16 vCPUs (Intel Xeon).", "r²SCAN+rVV10 relaxation, with the learned potential PET-MAD choosing the steps, 3 runs (132 to 138 atoms): 920 to 2,666 s each on 16 vCPUs (AMD EPYC).", "r²SCAN+rVV10 single point, with a search for lower electronic states, 10 runs (132 to 138 atoms): 943 to 1,931 s each on 16 vCPUs (AMD EPYC, Intel Xeon).", "r²SCAN+rVV10 relaxation of a molecule in the DFT code, with the learned potential PET-MAD choosing the steps (6 atoms): 104 s on 8 vCPUs (AMD EPYC).", "r²SCAN+rVV10 single point of a molecule in the DFT code, with a search for lower electronic states (6 atoms): 59 s on 8 vCPUs (AMD EPYC).", "a run of the DFT code that needed more memory, 8 runs (138 atoms): 1,101 to 2,031 s each on 16 vCPUs (AMD EPYC).", "r²SCAN+rVV10 relaxation, with the learned potential PET-MAD choosing the steps, 5 runs (138 atoms): 871 to 1,865 s each on 32 vCPUs (AMD EPYC).", "search for the step's paths with the learned potential PET-MAD and D3(BJ), 2 runs (138 atoms): 3,298 to 5,947 s each on 16 vCPUs (AMD EPYC, Intel Xeon).", "r²SCAN+rVV10 search for saddles and their ends in the DFT code, with the learned potential PET-MAD choosing the steps, 2 runs (138 atoms): 1,877 to 3,269 s each on one H200.", "r²SCAN+rVV10 relaxation, with the learned potential PET-MAD choosing the steps (132 atoms): 96 s on one H100.", "rev-vdW-DF2 single point of a molecule in the DFT code, with a search for lower electronic states (6 atoms): 35 s on 8 vCPUs (AMD EPYC).", "optB88-vdW single point of a molecule in the DFT code, with a search for lower electronic states (6 atoms): 36 s on 8 vCPUs (AMD EPYC).", "RPBE single point of a molecule in the DFT code, with a search for lower electronic states (6 atoms): 35 s on 8 vCPUs (AMD EPYC).", "rev-vdW-DF2 single point, with a search for lower electronic states, 2 runs (132 to 138 atoms): 661 to 773 s each on 16 vCPUs (AMD EPYC).", "optB88-vdW single point, with a search for lower electronic states, 2 runs (132 to 138 atoms): 818 to 829 s each on 16 vCPUs (AMD EPYC).", "RPBE single point, with a search for lower electronic states, 2 runs (132 to 138 atoms): 814 to 1,142 s each on 16 vCPUs (AMD EPYC).", "rev-vdW-DF2 single points on 4 structures in the DFT code, with a search for lower electronic states (138 atoms): 3,343 s on 16 vCPUs (AMD EPYC).", "optB88-vdW single points on 4 structures in the DFT code, with a search for lower electronic states (138 atoms): 4,813 s on 16 vCPUs (AMD EPYC).", "RPBE single points on 4 structures in the DFT code, with a search for lower electronic states (138 atoms): 3,427 s on 16 vCPUs (AMD EPYC).", "r²SCAN+rVV10 force constants by finite differences in the DFT code, 3 runs (138 atoms): 2,913 to 4,853 s each on 32 vCPUs (AMD EPYC).", "r²SCAN+rVV10 force constants by finite differences in the DFT code, 3 runs (132 atoms): 2,905 to 5,060 s each on 16 vCPUs (AMD EPYC).", "r²SCAN+rVV10 force constants by finite differences in the DFT code (6 atoms): 446 s on 8 vCPUs (AMD EPYC)."]}